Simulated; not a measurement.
{"formula": "TaMoS4", "space_group": "Pm", "property": "relaxed structure and formation energy", "method": {"name": "r²SCAN+rVV10", "program": "dft", "known_error": "On layered crystals in our tests, it missed measured formation enthalpies by 0.08 eV per atom and volumes by 1.9% on average. Its competing phases and elements may have used one too. Put on one zero, their energies agreed within 0.13 meV per atom in nine of ten, but about one magnetic run in fifty ended in another state."}, "notes": ["A learned potential took the relaxation's first steps, and DFT finished it. No distortion of lower symmetry was looked for, except any that an order of spins or orbitals brings, so the crystal may be unstable against one.", "The values with spin–orbit coupling rest on a further run, with no atom moved and the spins started along c. All the others leave it out.", "The hull is built from a list of measured and predicted phases of these elements, in the same method. Most of those were relaxed by a learned potential and then loosely by DFT, which in a few left the potential's cell as it was.", "In our tests the cohesive energies of 22 transition metals missed by 0.4 eV per atom on average, and a compound carries its elements' errors in proportion.", "A label such as S1 counts that element's sites, in the structure's order.", "The formation energy is relative to bcc Ta, bcc Mo and orthorhombic S₈.", "Its gap is called direct or indirect in the zone of the magnetic cell, which is twice as large as the crystal's primitive cell and folds its bands.", "Its two gaps alone don't show whether spin–orbit coupling has inverted the bands.", "r²SCAN+rVV10 can choose the wrong magnetic order, or give one to a crystal that really has none."], "caution": "Some of these results are doubtful; see the notes after them.", "structure": {"cell": {"a": 5.655, "b": 3.263, "c": 6.372, "beta": 107.36}, "sites": [["Ta", "1a", 0, 0, 0], ["Mo", "1b", 0.4906, 0.5, 0.9996], ["S", "1a", 0.5739, 0, 0.7491], ["S", "1a", 0.7422, 0, 0.25], ["S", "1b", 0.0772, 0.5, 0.7425], ["S", "1b", 0.2501, 0.5, 0.2564]], "relaxed_in": "r²SCAN+rVV10", "before_relaxation": {"source": "a calculated one from the Materials Project", "space_group": "Pm", "cell": {"a": 5.683, "b": 3.274, "c": 6.57, "beta": 106.91}, "sites": [["Ta", "1a", 0, 0, 0], ["Mo", "1b", 0.4935, 0.5, 0.9999], ["S", "1a", 0.5772, 0, 0.7577], ["S", "1a", 0.7401, 0, 0.2421], ["S", "1b", 0.0827, 0.5, 0.753], ["S", "1b", 0.2487, 0.5, 0.2466]]}}, "values": {"formation_energy_eV_per_atom": -1.093, "energy_above_hull_meV_per_atom": 8, "cohesive_energy_eV_per_atom": 5.53, "band_gap_eV": 0.14, "gap_is_direct": false, "least_direct_gap_eV": 0.33, "density_g_per_cm3": 5.99, "volume_Å3_per_atom": 18.7, "magnetic_order": "antiferromagnetic", "kind_of_order_is_decided_in_this_method": true, "net_moment_μB_per_formula_unit": 0.0, "formation_energy_with_spin_orbit_eV_per_atom": -1.09, "band_gap_with_spin_orbit_eV": 0.08, "dimensions_of_bonding": 2, "is_polar": true, "nearest_neighbours_Å": {"Mo–S": 2.42, "Ta–S": 2.44}, "neighbours": {"Ta": "6 S (4 at 2.44 and 2 at 2.46 Å), 4 Mo (2 at 3.22 and 2 at 3.31 Å) and 2 Ta at 3.26 Å [TaS₆ trigonal prism]", "Mo": "6 S (4 at 2.42 and 2 at 2.43 Å), 4 Ta (2 at 3.22 and 2 at 3.31 Å) and 2 Mo at 3.26 Å [MoS₆ trigonal prism]", "S1": "2 Mo at 2.43 Å and 1 Ta at 2.46 Å", "S2": "2 Mo at 2.42 Å and 1 Ta at 2.46 Å", "S3": "1 Mo at 2.42 Å and 2 Ta at 2.44 Å", "S4": "1 Mo at 2.42 Å and 2 Ta at 2.44 Å"}, "lowest_mixture_of_other_formulas": [{"formula": "Ta4MoS10", "space_group": "Cm", "share_of_atoms": 0.625, "formation_energy_eV_per_atom": -1.167, "structure_is_from": "the Materials Project"}, {"formula": "MoS2", "space_group": "P6_3/mmc", "share_of_atoms": 0.375, "formation_energy_eV_per_atom": -0.991, "structure_is_from": "the Materials Project"}], "energy_above_that_mixture_meV_per_atom": 8}, "notes_on_the_results": {"notes": ["Through its 6 S, Ta shares edges with 2 Ta and 4 Mo. Through its 6 S, Mo shares edges with 4 Ta and 2 Mo.", "The strongest bonds, judged by their lengths, form layers, and the shortest contact between those is S–S at 3.52 Å.", "Another structure of this formula, one from the Materials Project in space group Cm, is level with the crystal, and has nearly the same volume.", "In r²SCAN+rVV10, a gap as narrow as this crystal's is often half the real one, or less."]}, "run_times": {"relaxation_and_ground_state": ["r²SCAN+rVV10 single point, 9 runs (6 atoms): from 10 s (288 k-points, light settings) to 20 s (280 k-points, spin-polarised, light settings) on 4 vCPUs (AMD EPYC), summing to 2.1 min.", "r²SCAN+rVV10 single point, 8 runs (spin-polarised, light settings): from 12 s (12 atoms, 144 k-points) to 37 s (24 atoms, 96 k-points) on 16 vCPUs (AMD EPYC), summing to 2.2 min.", "r²SCAN+rVV10 relaxation, 9 runs: from 15 s (6 atoms, 336 k-points, 7 steps) to 60 s (12 atoms, 400 k-points, spin-polarised, 4 steps) on 16 vCPUs (AMD EPYC), summing to 4.8 min.", "r²SCAN+rVV10 single point with band energies, 4 runs (12 atoms, spin-polarised): from 10 s (60 k-points, bands at 13 k-points) to 45 s (400 k-points, bands at 151 k-points) on 16 vCPUs (AMD EPYC), summing to 2.2 min.", "r²SCAN+rVV10+SOC single point with band energies, 2 runs (12 atoms, 60 k-points): 80 s (bands at 13 k-points) and 5.9 min (with a search for the band edges over many further k-points) on 16 vCPUs (AMD EPYC).", "Together these used 4.5 vCPU-hours."]}}